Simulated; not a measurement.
{"series": "On YF₃(010) with one added YF₃ unit, one Y atom takes 3 of an anionic ligand in exchange for the surface's halide", "what_changes": "the ligand", "about": "These values are gathered from the members' own records, and the series may have further members that aren't given here. A pair of members is compared in the methods that have both. The methods disagree on it if two put it in opposite orders, each by more than any stated margin, and it's otherwise too close to tell if one is within that margin. Signs are counted likewise. A percentage is null where the mean size is within the margin. Agreement between methods doesn't show that they're right.", "quantities": [{"quantity": "the energy to take up the last ligand from its acid, in eV", "methods_and_checks": ["A model of a step in thermal atomic layer etching. Materials and reagents are varied systematically, so this pair needn't be a known or workable etch. Each value is the energy of its equation's right side less the left, so a large positive one is a very unfavourable step. What isn't in square brackets is a gas. Each gas is the one written molecule, though some would condense or form dimers, as those of Al and Ga do strongly. Plane-wave PAW DFT, with no zero-point terms. Learned potentials proposed the structures, r²SCAN+rVV10 converged them, and any other method is a single point on those. RPBE has no dispersion term, so can put a state that dispersion binds, as it does a large adsorbed molecule, far too high. This sort missed our check against the temperatures at which chlorosilanes and TiCl₄ begin to etch fluoride powders, which tests only an order. Over 17 cases, the energy of an atom's whole removal from one flat face in r²SCAN+rVV10 put 28 of 38 like pairs (74%) in the measured order, where the mark was 75% and chance gives 50%. Those cases rest on seven slabs, and no other ligand or sort of surface was tested. With two or more ligands on the atom, one search alone can miss a far lower form. "], "members": [{"member": "CH₃", "note": "[Y with 2 CH₃] + CH₄ → [Y with 3 CH₃] + HF. With 2 CH₃, a form with a ligand on a neighbouring atom may lie lower. With 3 CH₃, a form with a ligand on a neighbouring atom may lie lower.", "r²SCAN+rVV10": 3.15, "HSE06-D3(BJ)": 3.0, "rev-vdW-DF2": 3.07, "RPBE": 3.24, "ωB97M-V": 3.09}, {"member": "Cl", "note": "[Y with 2 Cl] + HCl → [Y with 3 Cl] + HF. By a learned potential, the surface with 3 Cl on its Y atom and 3 F fewer is metastable by about 0.3 eV.", "r²SCAN+rVV10": 0.26, "HSE06-D3(BJ)": 0.15, "rev-vdW-DF2": 0.3, "RPBE": 0.5, "ωB97M-V": 0.21}, {"member": "acac", "note": "[Y with 2 acac] + Hacac → [Y with 3 acac] + HF. acac is acetylacetonate.", "r²SCAN+rVV10": 0.07, "HSE06-D3(BJ)": 0.12, "rev-vdW-DF2": 0.26, "ωB97M-V": -0.06}, {"member": "hfac", "note": "[Y with 2 hfac] + Hhfac → [Y with 3 hfac] + HF. hfac is hexafluoroacetylacetonate.", "r²SCAN+rVV10": -0.32, "HSE06-D3(BJ)": -0.1, "rev-vdW-DF2": -0.02, "RPBE": 1.36, "ωB97M-V": -0.41}]}, {"quantity": "the energy for the atom to leave with its ligands, in eV", "methods_and_checks": ["A model of a step in thermal atomic layer etching. Materials and reagents are varied systematically, so this pair needn't be a known or workable etch. Each value is the energy of its equation's right side less the left, so a large positive one is a very unfavourable step. What isn't in square brackets is a gas. Each gas is the one written molecule, though some would condense or form dimers, as those of Al and Ga do strongly. Plane-wave PAW DFT, with no zero-point terms. Learned potentials proposed the structures, r²SCAN+rVV10 converged them, and any other method is a single point on those. RPBE has no dispersion term, so can put a state that dispersion binds, as it does a large adsorbed molecule, far too high. This sort missed our check against the temperatures at which chlorosilanes and TiCl₄ begin to etch fluoride powders, which tests only an order. Over 17 cases, the energy of an atom's whole removal from one flat face in r²SCAN+rVV10 put 28 of 38 like pairs (74%) in the measured order, where the mark was 75% and chance gives 50%. Those cases rest on seven slabs, and no other ligand or sort of surface was tested. With two or more ligands on the atom, one search alone can miss a far lower form. "], "members": [{"member": "CH₃", "note": "[Y with 3 CH₃] → [vacancy] + Y(CH₃)₃. With 3 CH₃, a form with a ligand on a neighbouring atom may lie lower.", "r²SCAN+rVV10": 2.78, "HSE06-D3(BJ)": 2.73, "rev-vdW-DF2": 2.32, "RPBE": 0.86, "ωB97M-V": 2.8}, {"member": "Cl", "note": "[Y with 3 Cl] → [vacancy] + YCl₃. By a learned potential, the surface with 3 Cl on its Y atom and 3 F fewer is metastable by about 0.3 eV.", "r²SCAN+rVV10": 2.99, "HSE06-D3(BJ)": 2.95, "rev-vdW-DF2": 2.53, "RPBE": 1.01, "ωB97M-V": 2.99}, {"member": "acac", "note": "[Y with 3 acac] → [vacancy] + Y(acac)₃.", "r²SCAN+rVV10": 2.58, "HSE06-D3(BJ)": 2.36, "rev-vdW-DF2": 1.86, "ωB97M-V": 2.63}, {"member": "hfac", "note": "[Y with 3 hfac] → [vacancy] + Y(hfac)₃.", "r²SCAN+rVV10": 2.78, "HSE06-D3(BJ)": 2.18, "rev-vdW-DF2": 1.84, "RPBE": -1.74, "ωB97M-V": 2.78}]}, {"quantity": "the energy of the whole removal from this site, in eV", "methods_and_checks": ["A model of a step in thermal atomic layer etching. Materials and reagents are varied systematically, so this pair needn't be a known or workable etch. Each value is the energy of its equation's right side less the left, so a large positive one is a very unfavourable step. What isn't in square brackets is a gas. Each gas is the one written molecule, though some would condense or form dimers, as those of Al and Ga do strongly. Plane-wave PAW DFT, with no zero-point terms. Learned potentials proposed the structures, r²SCAN+rVV10 converged them, and any other method is a single point on those. RPBE has no dispersion term, so can put a state that dispersion binds, as it does a large adsorbed molecule, far too high. This sort missed our check against the temperatures at which chlorosilanes and TiCl₄ begin to etch fluoride powders, which tests only an order. Over 17 cases, the energy of an atom's whole removal from one flat face in r²SCAN+rVV10 put 28 of 38 like pairs (74%) in the measured order, where the mark was 75% and chance gives 50%. Those cases rest on seven slabs, and no other ligand or sort of surface was tested. With two or more ligands on the atom, one search alone can miss a far lower form. "], "members": [{"member": "CH₃", "note": "[surface] + 3 CH₄ → [vacancy] + Y(CH₃)₃ + 3 HF.", "r²SCAN+rVV10": 11.79, "HSE06-D3(BJ)": 11.29, "rev-vdW-DF2": 11.12, "RPBE": 9.98, "ωB97M-V": 11.61}, {"member": "Cl", "note": "[surface] + 3 HCl → [vacancy] + YCl₃ + 3 HF.", "r²SCAN+rVV10": 3.61, "HSE06-D3(BJ)": 3.27, "rev-vdW-DF2": 3.3, "RPBE": 2.19, "ωB97M-V": 3.53}, {"member": "acac", "note": "[surface] + 3 Hacac → [vacancy] + Y(acac)₃ + 3 HF.", "r²SCAN+rVV10": 2.11, "HSE06-D3(BJ)": 1.88, "rev-vdW-DF2": 1.87, "RPBE": 1.29, "ωB97M-V": 1.79}, {"member": "hfac", "note": "[surface] + 3 Hhfac → [vacancy] + Y(hfac)₃ + 3 HF.", "r²SCAN+rVV10": 1.65, "HSE06-D3(BJ)": 1.45, "RPBE": 0.89, "ωB97M-V": 1.41}]}, {"quantity": "the energy of the whole removal from the bulk crystal, in eV", "methods_and_checks": ["A model of a step in thermal atomic layer etching. Materials and reagents are varied systematically, so this pair needn't be a known or workable etch. Each value is the energy of its equation's right side less the left, so a large positive one is a very unfavourable step. What isn't in square brackets is a gas. Each gas is the one written molecule, though some would condense or form dimers, as those of Al and Ga do strongly. Plane-wave PAW DFT, with no zero-point terms. Learned potentials proposed the structures, r²SCAN+rVV10 converged them, and any other method is a single point on those. RPBE has no dispersion term, so can put a state that dispersion binds, as it does a large adsorbed molecule, far too high. This sort missed our check against the temperatures at which chlorosilanes and TiCl₄ begin to etch fluoride powders, which tests only an order. Over 17 cases, the energy of an atom's whole removal from one flat face in r²SCAN+rVV10 put 28 of 38 like pairs (74%) in the measured order, where the mark was 75% and chance gives 50%. Those cases rest on seven slabs, and no other ligand or sort of surface was tested. With two or more ligands on the atom, one search alone can miss a far lower form. "], "members": [{"member": "CH₃", "note": "[Y's share of the crystal] + 3 CH₄ → Y(CH₃)₃ + 3 HF.", "r²SCAN+rVV10": 13.11, "HSE06-D3(BJ)": 12.46, "rev-vdW-DF2": 12.24, "RPBE": 10.68, "ωB97M-V": 13.02}, {"member": "Cl", "note": "[Y's share of the crystal] + 3 HCl → YCl₃ + 3 HF.", "r²SCAN+rVV10": 4.93, "HSE06-D3(BJ)": 4.44, "rev-vdW-DF2": 4.42, "RPBE": 2.89, "ωB97M-V": 4.93}, {"member": "acac", "note": "[Y's share of the crystal] + 3 Hacac → Y(acac)₃ + 3 HF.", "r²SCAN+rVV10": 3.43, "HSE06-D3(BJ)": 3.05, "rev-vdW-DF2": 3.0, "RPBE": 1.99, "ωB97M-V": 3.19}, {"member": "hfac", "note": "[Y's share of the crystal] + 3 Hhfac → Y(hfac)₃ + 3 HF.", "r²SCAN+rVV10": 2.98, "HSE06-D3(BJ)": 2.62, "rev-vdW-DF2": 2.56, "RPBE": 1.6, "ωB97M-V": 2.82}], "agreement": {"margin": 0.03, "all methods but RPBE": {"on_each_member's_sign": {"agree": 4, "disagree": 0}, "on_each_pair's_order": {"agree": 6, "disagree": 0}}, "all methods": {"on_each_member's_sign": {"agree": 4, "disagree": 0}, "on_each_pair's_order": {"agree": 6, "disagree": 0}}, "HSE06-D3(BJ) against r²SCAN+rVV10": {"on_each_member's_sign": {"agree": 4, "disagree": 0}, "on_each_pair's_order": {"agree": 6, "disagree": 0}, "mean_difference": -0.47, "mean_absolute_difference_as_percent_of_the_mean_size": 7.7, "mean_absolute_difference_in_changes_between_members_as_percent_of_their_mean_size": 3.1}, "rev-vdW-DF2 against r²SCAN+rVV10": {"on_each_member's_sign": {"agree": 4, "disagree": 0}, "on_each_pair's_order": {"agree": 6, "disagree": 0}, "mean_difference": -0.557, "mean_absolute_difference_as_percent_of_the_mean_size": 9.1, "mean_absolute_difference_in_changes_between_members_as_percent_of_their_mean_size": 4.5}, "ωB97M-V against r²SCAN+rVV10": {"on_each_member's_sign": {"agree": 4, "disagree": 0}, "on_each_pair's_order": {"agree": 6, "disagree": 0}, "mean_difference": -0.123, "mean_absolute_difference_as_percent_of_the_mean_size": 2.0, "mean_absolute_difference_in_changes_between_members_as_percent_of_their_mean_size": 2.5}, "RPBE against r²SCAN+rVV10": {"on_each_member's_sign": {"agree": 4, "disagree": 0}, "on_each_pair's_order": {"agree": 6, "disagree": 0}, "mean_difference": -1.82, "mean_absolute_difference_as_percent_of_the_mean_size": 29.8, "mean_absolute_difference_in_changes_between_members_as_percent_of_their_mean_size": 11.8}}}]}